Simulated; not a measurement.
{"formula": "MgHf2Zn2", "space_group": "P4/mbm", "property": "relaxed structure and formation energy", "method": {"name": "r²SCAN", "program": "dft", "known_error": "On alloys and other crystals with few anions or none in our tests, it missed measured formation enthalpies by 0.05 eV per atom and volumes by 1.5% on average. Its competing phases and elements may have used any of our builds. Put on one zero, their energies agreed within 0.13 meV per atom in nine of ten, but about one magnetic run in fifty ended in another state."}, "notes": ["DFT took every step of the relaxation. No distortion of lower symmetry was looked for, except any that an order of spins or orbitals brings, so the crystal may be unstable against one.", "The values with spin–orbit coupling rest on a further run, with no atom moved. All the others leave it out.", "The hull is built from a list of measured and predicted phases of these elements, in the same method. Most of those were relaxed by a learned potential and then loosely by DFT, which in a few left the potential's cell as it was.", "In our tests the cohesive energies of 22 transition metals missed by 0.4 eV per atom on average, and a compound carries its elements' errors in proportion.", "The states at the Fermi level are averaged over about 0.1 eV.", "The formation energy is relative to hcp Mg, hcp Hf and hcp Zn.", "Our list of phases has no other structure of this formula, so none was compared."], "caution": "Some of these results are doubtful; see the notes after them.", "values": {"formation_energy_eV_per_atom": -0.139, "energy_above_hull_meV_per_atom": 58, "cohesive_energy_eV_per_atom": 3.61, "band_gap_eV": 0.0, "states_at_fermi_level_per_eV_per_atom": 0.67, "unenhanced_sommerfeld_coefficient_mJ_per_K2_per_mol_of_atoms": 1.59, "density_g_per_cm3": 9.18, "volume_Å3_per_atom": 18.52, "magnetic_order": "none", "formation_energy_with_spin_orbit_eV_per_atom": -0.139, "band_gap_with_spin_orbit_eV": 0.0, "states_at_fermi_level_with_spin_orbit_per_eV_per_atom": 0.69, "dimensions_of_bonding": 3, "is_polar": false, "nearest_neighbours_Å": {"Zn–Zn": 2.57, "Hf–Zn": 2.72, "Mg–Zn": 2.87}, "neighbours": {"Mg": "4 Zn at 2.87 Å, 8 Hf at 3.21 Å and 2 Mg at 3.51 Å", "Hf": "6 Zn (2 at 2.72 and 4 at 2.81 Å), 4 Mg at 3.21 Å and 3 Hf (2 at 3.51 and 1 at 3.55 Å)", "Zn": "1 Zn at 2.57 Å, 6 Hf (2 at 2.72 and 4 at 2.81 Å) and 2 Mg at 2.87 Å"}, "lowest_mixture_of_other_formulas": [{"formula": "Hf6Zn7", "space_group": "R-3m", "share_of_atoms": 0.65, "formation_energy_eV_per_atom": -0.256, "structure_is_from": "OQMD"}, {"formula": "Mg", "share_of_atoms": 0.2}, {"formula": "Hf2Zn", "space_group": "I4/mmm", "share_of_atoms": 0.15, "formation_energy_eV_per_atom": -0.202, "structure_is_from": "the Materials Project"}], "energy_above_that_mixture_meV_per_atom": 58, "lower_form_from_a_second_start": {"space_group": "P4/mbm", "cell": {"a": 6.786, "c": 4.017}, "sites": [["Mg", "2a", 0, 0, 0], ["Hf", "4h", 0.1675, 0.6675, 0.5], ["Zn", "4g", 0.3698, 0.8698, 0]]}}, "structure": {"cell": {"a": 7.269, "c": 3.505}, "sites": [["Mg", "2a", 0, 0, 0], ["Hf", "4h", 0.1727, 0.6727, 0.5], ["Zn", "4g", 0.375, 0.875, 0]], "relaxed_in": "r²SCAN", "before_relaxation": {"source": "a calculated one from the Alexandria database", "space_group": "P4/mbm", "cell": {"a": 7.375, "c": 3.477}, "sites": [["Mg", "2a", 0, 0, 0], ["Hf", "4h", 0.1727, 0.6727, 0.5], ["Zn", "4g", 0.3747, 0.8747, 0]]}}, "notes_on_the_results": {"notes": ["Started from a learned potential's guess instead, DFT relaxes the crystal into another form, with space group P4/mbm and 18.50 Å³ per atom, which is 13 meV per atom lower, and which the energy above the hull doesn't count.", "Neighbours in that form: Mg has 4 Zn at 2.66 Å and 8 Hf at 3.23 Å [cuboctahedron]. Hf has 6 Zn (2 at 2.79 and 4 at 2.86 Å), 5 Hf (1 at 3.22 and 4 at 3.57 Å) and 4 Mg at 3.23 Å. Zn has 1 Zn at 2.50 Å, 2 Mg at 2.66 Å and 6 Hf (2 at 2.79 and 4 at 2.86 Å).", "The other values and the later notes are of the crystal, and not of that form.", "No lower state came from starting with parallel or opposed spins."]}, "run_times": {"relaxation_and_ground_state": ["The learned potential PET-MAD, first guess at the structure, which DFT may not use (10 atoms): 12 s on 4 vCPUs (Intel Xeon).", "r²SCAN single point, 18 runs (10 atoms): from 7 s (180 k-points, light settings) to 70 s (180 k-points, spin-polarised, light settings) on 4 vCPUs (Intel Xeon), summing to 5.2 min.", "r²SCAN single point, 6 runs (20 atoms, 96 k-points, spin-polarised, light settings): 5 to 20 s each on 16 vCPUs, summing to 73 s.", "r²SCAN relaxation, 3 runs (10 atoms): from 10 s (72 k-points, 4 steps) to 56 s (192 k-points, 7 steps) on 4 vCPUs (Intel Xeon), summing to 77 s.", "r²SCAN relaxation (10 atoms, 275 k-points, 5 steps): 8 s on 16 vCPUs (Intel Xeon).", "r²SCAN single point with band energies (10 atoms, 224 k-points, bands at 139 k-points): 10 s on 16 vCPUs (Intel Xeon).", "r²SCAN single point with density of states (10 atoms, 108 k-points, 864-point k-mesh for the density of states): 12 s on 4 vCPUs (Intel Xeon).", "r²SCAN+SOC single point with density of states (10 atoms, 108 k-points, 864-point k-mesh for the density of states): 23 s on 16 vCPUs (Intel Xeon).", "Together these used 58 vCPU-minutes."]}}